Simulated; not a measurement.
{"formula": "Ce2Ni3BeSi4", "space_group": "P-4m2", "property": "plasma frequency and Fermi velocity", "method": {"name": "r²SCAN", "program": "The DFT code and BoltzTraP2 26.3.1", "known_error": "In our tests on 28 metals, its plasma frequencies missed the measured ones by 13% in the median and were mostly too high, most of all in the magnets Fe and FeSn, at 1.7 and 2.6 times the measured."}, "notes": ["BoltzTraP2 interpolated the bands from 324 irreducible k-points. The sums over the Fermi surface are at 300 K, without spin–orbit coupling. The plasma frequency is Drude's, unscreened. All electrons are taken to have one mean free path λ, which isn't calculated. Correlations that make electrons heavier are left out.", "Where Ce's 4f states lie at the Fermi level, their correlation can make the real velocity and plasma frequency far lower.", "The remaining notes are on the crystal's structure and ground state.", "r²SCAN leaves the 4f electron of trivalent Ce at the Fermi level, which can make an insulator a metal. A partly filled 4f shell has several states in r²SCAN, and a calculation can end in one that is up to 0.1 eV per atom above the lowest."], "structure": {"cell": {"a": 3.984, "c": 9.482}, "sites": [["Ce", "2g", 0, 0.5, 0.2483], ["Ni", "1a", 0, 0, 0], ["Ni", "2g", 0, 0.5, 0.6238], ["Be", "1b", 0.5, 0.5, 0], ["Si", "1c", 0.5, 0.5, 0.5], ["Si", "1d", 0, 0, 0.5], ["Si", "2g", 0, 0.5, 0.8704]], "relaxed_in": "r²SCAN", "starting_structure": "a calculated one from the Alexandria database"}, "values": {"plasma_frequency_eV": 2.82, "rms_fermi_velocity_1e5_m_per_s": 3.02, "resistivity_times_mean_free_path_1e-16_ohm_m2": 19.5, "lowest_plasma_frequency_eV": 1.57, "highest_plasma_frequency_eV": 3.27, "resistivity_times_mean_free_path_along_best_axis_1e-16_ohm_m2": 14.8, "resistivity_times_mean_free_path_along_worst_axis_1e-16_ohm_m2": 54.4}, "ground_state": {"method": "r²SCAN", "program": "dft", "energy_above_hull_meV_per_atom": 11, "magnetic_order": "none"}, "notes_on_the_results": {"notes": ["The plasma frequency is 3.27 eV in the ab plane and 1.57 along c, with a root mean square of 2.82. On their own k-mesh, these sums have 0.50 states per eV and atom at the Fermi level.", "The resistivity times λ is 14.8 × 10⁻¹⁶ Ω m² in the ab plane and 54.4 along c, with a harmonic mean of 19.5."]}, "run_times": {"this_property": ["r²SCAN single point with band energies (10 atoms, 294 k-points, bands at 60 k-points): 25 s on 4 vCPUs (AMD EPYC).", "r²SCAN single point with band energies, 4 runs (10 atoms, 294 k-points): from 13 s (bands at 140 k-points) to 1.7 min (bands at 324 k-points) on 16 vCPUs (Intel Xeon), summing to 2.8 min.", "BoltzTraP2, band interpolation and Boltzmann transport, 3 runs (10 atoms, 9 bands): from 3 s (60 irreducible k-points) to 4 s (324 irreducible k-points) on 4 vCPUs (AMD EPYC), summing to 10 s.", "Together these used 46 vCPU-minutes."]}}